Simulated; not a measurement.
{"material": "amorphous Si₇₉Al₂₁ oxynitride with 70% N", "family": "silicate glasses and oxynitrides", "design": {"base": "Si", "second": "Al", "second_percent": 21, "third": null, "third_percent": 0, "fourth": null, "fourth_percent": 0, "nitrogen": 70}, "nominal_atomic_percent": {"Al": 8.74, "N": 40.88, "O": 17.52, "Si": 32.87}, "method": "One cell of this glass, which learned potentials quenched from the melt and DFT then relaxed. One cell's values scatter about the glass's. Springs kept the hot anions from pairing. So fast a quench leaves more disorder than a real glass has, and the composition may really crystallise or unmix. VASP then calculated the cells in r²SCAN+rVV10 at one k-point, without spin. A learned potential proposes how the ions follow a strain or a field, and directions in which it slides are pinned. That can leave one cell's modulus a fifth too high. The moduli are Voigt's averages, an upper bound. Neighbours are counted within 1.32 times the cation's usual distance to its three nearest anions, and their means are over the cations. The mean bond length averages each kind of bond's median. The formation energy is from the elements' crystals and molecules, with no correction. The electrons' responses are plain r²SCAN's. The spectrum is of independent electrons on a finer mesh, with the empty bands raised by HSE06's shift. Tauc's line is fitted where α is 30,000 to 200,000 per cm, and no gap is given where it ends well below the cells' lowest transitions. The index is at 633 nm, from ε∞ in a finite field, with that spectrum's dispersion.", "check_against_measurements": {"summary": "Against measurements on dense films and bulk glasses of oxides and oxynitrides, this method's mean error, and its root-mean-square error in a change, were: density 1% low and 5% (45 cases); Young's modulus 18% low and 21% (29 cases); index 1% high and 3% (34 cases); dielectric constant κ 3% low and 37% (76 cases); Tauc gap 13% low and 23% (31 cases, and 1 with no value). Over amorphous materials of all sorts, they were 1% high and 2% for 50 bond lengths, and 1% high and 13% for 53 coordination numbers. No formation energy or thermal conductivity was compared.", "properties": {"density": {"bar": "met", "least_change_taken_as_resolved": "12%"}, "Young's modulus": {"bar": "missed, with an error in a change of 21% (23% among films), against a bar of 11% and 64% for predicting no change", "least_change_taken_as_resolved": "26%"}, "refractive index": {"bar": "missed, with an error in a change of 4.1% among films, against a bar of 3.5% and 19% for predicting no change", "least_change_taken_as_resolved": "7%"}, "dielectric constant κ": {"bar": "missed, with an error in a change of 37% (45% among films), against a bar of 15% and 90% for predicting no change", "least_change_taken_as_resolved": "45%"}, "Tauc gap": {"bar": "missed, with an error in a change of 23%, against a bar of 9% and 39% for predicting no change", "least_change_taken_as_resolved": "26%"}, "mean bond length": {"bar": "missed, with an error in a change of 2.7% among films, against a bar of 2% and 22% for predicting no change", "least_change_taken_as_resolved": "4%"}, "mean coordination number": {"bar": "missed, with an error in a change of 13% (15% among films), against a bar of 10% and 69% for predicting no change", "least_change_taken_as_resolved": "17%"}}}, "atoms_in_the_cell": {"Al": 8, "N": 40, "O": 16, "Si": 32}, "density_g_per_cm3": 3.002, "youngs_modulus_gpa": 209.449, "mean_coordination": 4.025, "mean_bond_length_angstrom": 1.746, "formation_energy_ev_per_atom": -1.606, "static_dielectric_constant": 8.072, "refractive_index": 1.928, "tauc_gap_ev": 4.64, "bulk_modulus_gpa": 135.182, "shear_modulus_gpa": 84.335, "electronic_dielectric_constant": 3.621, "hse06_gap_between_levels_at_gamma_ev": 4.127, "failures": [], "structure_from_the_learned_potential": {"cubic_cell_side_angstrom": 10.225, "positions_angstrom": {"Al": [[1.023, 4.819, 9.203], [8.869, 4.255, 7.395], [5.883, 8.768, 4.873], [7.665, 1.917, 3.136], [4.551, 2.95, 5.488], [5.757, 8.435, 7.96], [7.871, 0.105, 9.525], [7.893, 3.906, 10.102]], "N": [[4.491, 0.62, 1.196], [7.212, 5.661, 0.103], [3.076, 5.691, 3.777], [9.303, 1.437, 9.464], [1.689, 8.902, 7.687], [7.031, 7.157, 7.595], [2.201, 0.106, 3.061], [5.282, 9.686, 3.336], [5.401, 7.022, 4.685], [6.414, 2.714, 9.688], [4.67, 9.383, 6.69], [1.805, 0.879, 10.155], [5.022, 6.769, 8.971], [1.028, 7.848, 0.104], [0.376, 2.272, 1.913], [3.497, 8.741, 9.741], [8.886, 2.585, 6.752], [8.377, 3.304, 4.096], [7.705, 5.881, 3.242], [0.684, 2.029, 4.759], [1.24, 7.398, 2.816], [3.324, 6.597, 1.141], [7.721, 8.53, 5.295], [5.459, 4.197, 4.373], [9.464, 10.217, 6.851], [2.834, 8.296, 4.963], [9.125, 8.956, 9.222], [1.0, 5.165, 0.922], [6.319, 10.078, 8.572], [1.149, 1.83, 7.57], [5.526, 2.198, 6.919], [8.762, 5.58, 5.803], [9.699, 7.505, 7.005], [2.315, 6.238, 8.718], [0.18, 4.838, 3.466], [6.292, 2.607, 2.183], [8.419, 0.825, 4.391], [3.781, 1.146, 8.701], [7.115, 0.354, 1.083], [4.124, 1.996, 3.863]], "O": [[2.632, 0.555, 5.832], [0.462, 4.858, 7.37], [6.941, 4.544, 7.963], [2.909, 3.179, 6.053], [5.7, 8.188, 0.976], [9.318, 4.248, 9.127], [0.184, 9.194, 4.508], [3.883, 3.87, 1.95], [4.456, 4.303, 8.292], [8.887, 7.396, 1.349], [8.775, 4.324, 1.444], [1.244, 6.332, 5.347], [2.117, 3.478, 9.366], [3.782, 6.145, 6.506], [9.962, 9.932, 1.338], [5.426, 5.84, 2.304]], "Si": [[8.043, 6.01, 1.532], [8.787, 4.913, 4.158], [5.125, 0.681, 7.673], [3.745, 6.763, 4.997], [4.42, 7.5, 0.228], [9.748, 8.504, 0.477], [0.146, 6.111, 6.437], [1.861, 1.976, 6.047], [2.12, 7.912, 9.015], [3.952, 0.552, 3.044], [3.372, 0.187, 10.084], [4.969, 3.222, 3.034], [1.602, 6.74, 1.239], [6.641, 6.069, 8.81], [0.22, 1.07, 0.511], [5.822, 9.629, 1.71], [1.396, 5.976, 3.792], [8.127, 7.241, 6.344], [6.026, 1.708, 0.782], [2.902, 9.293, 6.391], [2.243, 1.987, 8.856], [3.861, 5.464, 2.259], [1.601, 8.784, 3.801], [10.097, 8.939, 7.779], [5.752, 3.301, 8.204], [6.062, 5.722, 3.812], [3.793, 5.774, 8.076], [0.156, 4.091, 1.907], [8.984, 9.701, 5.223], [1.121, 1.457, 3.243], [9.143, 2.223, 5.119], [9.716, 1.483, 7.75]]}}, "structure_relaxed_by_dft": {"cubic_cell_side_angstrom": 10.222, "positions_angstrom": {"Al": [[1.035, 4.819, 9.205], [8.878, 4.252, 7.399], [5.88, 8.758, 4.873], [7.593, 1.925, 3.214], [4.55, 2.94, 5.484], [5.768, 8.428, 7.944], [7.872, 0.103, 9.52], [7.896, 3.912, 10.089]], "N": [[4.49, 0.607, 1.202], [7.207, 5.657, 0.102], [3.065, 5.694, 3.772], [9.302, 1.434, 9.459], [1.687, 8.894, 7.675], [7.017, 7.132, 7.577], [2.201, 0.085, 3.054], [5.296, 9.696, 3.348], [5.393, 7.012, 4.685], [6.41, 2.721, 9.693], [4.67, 9.367, 6.686], [1.81, 0.891, 10.151], [5.021, 6.779, 8.969], [1.012, 7.845, 0.095], [0.414, 2.292, 1.902], [3.488, 8.745, 9.749], [8.902, 2.586, 6.747], [8.376, 3.304, 4.103], [7.698, 5.88, 3.248], [0.704, 2.033, 4.752], [1.226, 7.398, 2.808], [3.32, 6.614, 1.151], [7.713, 8.522, 5.291], [5.444, 4.181, 4.366], [9.455, 10.211, 6.853], [2.831, 8.294, 4.952], [9.115, 8.949, 9.221], [0.994, 5.171, 0.916], [6.34, 10.066, 8.541], [1.159, 1.823, 7.573], [5.54, 2.189, 6.909], [8.759, 5.574, 5.804], [9.683, 7.499, 7.012], [2.325, 6.24, 8.732], [0.176, 4.842, 3.462], [6.273, 2.6, 2.193], [8.415, 0.828, 4.4], [3.796, 1.146, 8.702], [7.109, 0.347, 1.062], [4.07, 1.998, 3.846]], "O": [[2.64, 0.553, 5.828], [0.475, 4.86, 7.373], [6.977, 4.528, 7.979], [2.926, 3.176, 6.075], [5.696, 8.182, 0.991], [9.337, 4.253, 9.131], [0.18, 9.18, 4.526], [3.86, 3.871, 1.936], [4.487, 4.315, 8.267], [8.867, 7.405, 1.357], [8.768, 4.323, 1.443], [1.223, 6.343, 5.342], [2.148, 3.49, 9.349], [3.772, 6.162, 6.508], [9.959, 9.935, 1.334], [5.422, 5.82, 2.305]], "Si": [[8.027, 6.01, 1.537], [8.786, 4.908, 4.153], [5.136, 0.675, 7.667], [3.734, 6.763, 4.991], [4.415, 7.505, 0.23], [9.737, 8.506, 0.481], [0.14, 6.11, 6.443], [1.868, 1.977, 6.052], [2.116, 7.917, 9.014], [3.942, 0.534, 3.047], [3.369, 0.19, 10.084], [4.938, 3.217, 3.023], [1.592, 6.743, 1.228], [6.638, 6.062, 8.809], [0.223, 1.078, 0.512], [5.826, 9.629, 1.711], [1.386, 5.981, 3.791], [8.119, 7.234, 6.335], [6.031, 1.709, 0.787], [2.899, 9.282, 6.383], [2.259, 1.994, 8.853], [3.849, 5.468, 2.253], [1.588, 8.779, 3.795], [10.088, 8.934, 7.781], [5.767, 3.29, 8.197], [6.055, 5.712, 3.816], [3.794, 5.78, 8.074], [0.156, 4.095, 1.902], [8.976, 9.697, 5.228], [1.178, 1.489, 3.231], [9.164, 2.225, 5.114], [9.722, 1.481, 7.748]]}}, "run_times": ["melt and quench on the learned potential PET-MAD-S 1.6, 6 runs (96 to 101 atoms): 3,191 to 3,354 s each on 4 vCPUs (Intel Xeon).", "r²SCAN+rVV10 relaxation in VASP, 6 runs (96 to 101 atoms): 212 to 327 s each on 16 vCPUs (AMD EPYC, Intel Xeon).", "r²SCAN response to a field in VASP, 4 runs (96 to 101 atoms): 388 to 827 s each on 16 vCPUs (AMD EPYC, Intel Xeon).", "r²SCAN+rVV10 force constants in VASP, 4 runs (96 to 101 atoms): 318 to 571 s each on 16 vCPUs (AMD EPYC, Intel Xeon).", "r²SCAN+rVV10 elastic constants in VASP, 6 runs (96 to 101 atoms): 555 to 867 s each on 16 vCPUs (AMD EPYC, Intel Xeon).", "HSE06 levels in VASP, 4 runs (96 to 101 atoms): 75 to 130 s each on 16 vCPUs (AMD EPYC, Intel Xeon).", "r²SCAN optical spectrum in VASP, 4 runs (96 to 101 atoms): 351 to 425 s each on 16 vCPUs (AMD EPYC, Intel Xeon)."]}